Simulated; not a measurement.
{"formula": "UB2C", "space_group": "Pmma", "property": "Bader charges", "method": {"name": "r²SCAN, with Bader's analysis of the density", "program": "our DFT code", "known_error": "In our tests on over 100 crystals, our DFT code's and VASP's mean charges of an element differed by 0.01 e in the median, and by about 0.3 e at most, in perchlorates, where our DFT code's match a calculation with all the electrons."}, "notes": ["A Bader charge is not an oxidation state: in a salt it's usually smaller, and in an alloy it also counts how the atoms share the space.", "Our own script averages the atoms' charges, and gives any maximum of the density on a bond between two like atoms of a non-metal or metalloid to those atoms.", "Electrons between the atoms, as in an electride, count as an atom's unless the density has a maximum there.", "The values leave out spin–orbit coupling.", "The remaining notes are on the crystal's structure and ground state.", "A partly filled 5f shell has several states in r²SCAN, and a calculation can end in one that is up to 0.1 eV per atom above the lowest, with another gap and another ranking of the magnetic orders. In our tests, r²SCAN's volumes for metals with moments on uranium ran from 4% too small to 7% too large. In our tests against measurement, r²SCAN bound uranium's carbides too weakly, by 0.05 to 0.3 eV per atom, and most where they have least carbon.", "DFT can miss strong correlation in the 5f bands of uranium, so the real states at the Fermi level may be quite different.", "r²SCAN can give a metal moments that are too large, or that the real one lacks, and can choose the wrong order."], "caution": "The crystal's structure or ground state is in some doubt; see the notes after the results.", "structure": {"cell": {"a": 6.069, "b": 3.527, "c": 4.13}, "sites": [["U", "2e", 0.25, 0, 0.2076], ["B", "4j", 0.0968, 0.5, 0.663], ["C", "2b", 0, 0.5, 0]], "relaxed_in": "r²SCAN", "starting_structure": "a calculated one from the Materials Project"}, "values": {"mean_charges_e": {"U": 1.81, "B": 0.26, "C": -2.34}, "mean_basin_volumes_Å3": {"U": 17.4, "B": 7.6, "C": 11.7}}, "ground_state": {"method": "r²SCAN", "program": "our DFT code", "energy_above_hull_meV_per_atom": 1, "magnetic_order": "antiferromagnetic"}, "notes_on_the_results": {"notes": ["The remaining notes are on the crystal's structure and ground state.", "The ground state's moments on uranium are the spins alone, without the orbital moments that spin–orbit coupling brings. The real moments on uranium, and their order, may be quite different, and in many such metals they vanish.", "Spin–orbit coupling takes the ground state's density of states at the Fermi level from 0.43 to 0.53 per eV per atom."]}, "run_times": {"this_property": ["Our DFT code, r²SCAN single point with Bader charges (8 atoms, 972 k-points, spin-polarised): 66 s on 16 vCPUs (AMD EPYC)."]}}